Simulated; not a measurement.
{"material": "amorphous Hf₀.₆In₀.₄O₁.₈ on GaN", "family": "amorphous insulators on GaN and silicon carbide", "design": {"channel": "GaN", "host": "Hf", "guest": "In", "share": 0.4, "nitrogen": 0}, "what": "one periodic stack of amorphous Hf₀.₆In₀.₄O₁.₈ and GaN(0001), with two interfaces", "formula": "Ga120Hf24In16H18N120O81", "method": "Quenched from the melt with the learned potential PET-MAD, and partly relaxed in r²SCAN with the channel's inner planes held. The barriers use this stack's line-up, HSE06 edges for the channel, and dielectric-dependent PBE0 edges for the vibrating glass. The channel is two mirrored halves, whose backs are capped with hydrogen and face each other across a gap.", "check_against_measurements": {"summary": "Barriers for holes were compared with 18 photoemission values from three groups, mostly of simple oxides on GaN. A change of insulator within one group's values was 0.63 eV off, against 1.03 eV for predicting no change, but among the metal oxides alone it was hardly better than predicting no change. Barriers for electrons failed the same check (1.6 eV off, no better than no change), and oxynitrides, the interface's own dipole and the other properties are unchecked.", "properties": {"barrier for holes": {"bar": "missed, with an error in a change of 0.63 eV, where 0.5 was allowed and predicting no change gives 1.03", "least_change_taken_as_resolved": "0.65 eV"}}, "failed": {"barrier for electrons": "an error in a change of 1.63 eV, against a bar of 0.50 and 1.60 for predicting no change"}}, "known_limit": "Against 12 measured cases on GaN and SiC, ten of this method's conduction edges were within about 0.8 eV, as often high as low. MgO's was about 3 eV too low, and that of an oxide of Al and Ti 1.5 eV too high. So a change in the barrier for electrons between insulators was no better than predicting none.", "caveats": ["By our own rule, a cell is partly crystallised if its cations' strongest Bragg peak is over half a perfect crystal's. Glassy ones have 0.15 to 0.4 of it, and some lie between.", "The hybrid's gaps of these glasses can miss those of real films by about 2 eV either way. Silica's is 9.9 eV against a measured 8.9 (Afanas'ev and Stesmans, 2000), and MgO's barriers on GaN are 2.3 eV for holes and 0.1 for electrons, against a measured 1.2 and 2.8 (Supardan and colleagues, 2019)."], "against_photoemission": "This very pair wasn't compared. In the check's HfO₂ on GaN, the barrier for holes is 0.31 eV above the median of 2 series of measurements (whose values span 1.3 eV). This design may miss by another amount.", "quench_ps": 13.8, "partly_crystallised": false, "strongest_bragg_peak_of_the_cations": 0.295, "barriers_ev": {"electrons": 0.371, "holes": 1.002}, "r2scan_gap_at_one_k_point_ev": 2.421, "largest_force_left_ev_angstrom": 0.112, "structure_from_learned_potential": {"lattice_angstrom": [[9.567, 5.524, 0.0], [-9.567, 5.524, 0.0], [0.0, 0.0, 46.83]], "sites_fractional": [["Ga", 0.0014, 0.5043, 0.5967], ["Ga", 0.1678, 0.838, 0.5986], ["Ga", 0.9982, 0.0009, 0.5967], ["Ga", 0.1682, 0.3348, 0.6017], ["Ga", 0.3368, 0.6756, 0.5983], ["Ga", 0.3328, 0.169, 0.5975], ["Ga", 0.5021, 0.5045, 0.5999], ["Ga", 0.6719, 0.8392, 0.5981], ["Ga", 0.5053, 0.0076, 0.6007], ["Ga", 0.6678, 0.3367, 0.598], ["Ga", 0.8392, 0.67, 0.5996], ["Ga", 0.8359, 0.17, 0.5987], ["N", 0.1688, 0.6721, 0.5844], ["N", 0.3378, 0.0039, 0.5853], ["N", 0.166, 0.1702, 0.5851], ["N", 0.3352, 0.5049, 0.5867], ["N", 0.5047, 0.8406, 0.5858], ["N", 0.5005, 0.3377, 0.5854], ["N", 0.6703, 0.6692, 0.586], ["N", 0.8348, 0.0054, 0.5839], ["N", 0.6692, 0.1702, 0.5853], ["N", 0.8335, 0.5025, 0.5848], ["N", 0.0012, 0.8351, 0.5846], ["N", 0.0028, 0.3362, 0.5858], ["Ga", 0.1672, 0.6677, 0.5432], ["Ga", 0.3343, 0.0003, 0.5438], ["Ga", 0.1666, 0.1678, 0.5436], ["Ga", 0.3333, 0.5002, 0.5445], ["Ga", 0.5007, 0.8347, 0.5439], ["Ga", 0.5002, 0.3343, 0.5437], ["Ga", 0.6672, 0.6666, 0.5441], ["Ga", 0.8333, 0.0007, 0.543], ["Ga", 0.6667, 0.1665, 0.5438], ["Ga", 0.8331, 0.5005, 0.5433], ["Ga", 0.0, 0.833, 0.5433], ["Ga", 0.0007, 0.3331, 0.544], ["N", 0.0, 0.5, 0.53], ["N", 0.1667, 0.8333, 0.53], ["N", 0.0, 0.0, 0.53], ["N", 0.1667, 0.3333, 0.53], ["N", 0.3333, 0.6667, 0.53], ["N", 0.3333, 0.1667, 0.53], ["N", 0.5, 0.5, 0.53], ["N", 0.6667, 0.8333, 0.53], ["N", 0.5, 0.0, 0.53], ["N", 0.6667, 0.3333, 0.53], ["N", 0.8333, 0.6667, 0.53], ["N", 0.8333, 0.1667, 0.53], ["Ga", 0.0, 0.5, 0.4882], ["Ga", 0.1667, 0.8333, 0.4882], ["Ga", 0.0, 0.0, 0.4882], ["Ga", 0.1667, 0.3333, 0.4882], ["Ga", 0.3333, 0.6667, 0.4882], ["Ga", 0.3333, 0.1667, 0.4882], ["Ga", 0.5, 0.5, 0.4882], ["Ga", 0.6667, 0.8333, 0.4882], ["Ga", 0.5, 0.0, 0.4882], ["Ga", 0.6667, 0.3333, 0.4882], ["Ga", 0.8333, 0.6667, 0.4882], ["Ga", 0.8333, 0.1667, 0.4882], ["N", 0.1667, 0.6667, 0.4745], ["N", 0.3333, 1.0, 0.4745], ["N", 0.1667, 0.1667, 0.4745], ["N", 0.3333, 0.5, 0.4745], ["N", 0.5, 0.8333, 0.4745], ["N", 0.5, 0.3333, 0.4745], ["N", 0.6667, 0.6667, 0.4745], ["N", 0.8333, 1.0, 0.4745], ["N", 0.6667, 0.1667, 0.4745], ["N", 0.8333, 0.5, 0.4745], ["N", 0.0, 0.8333, 0.4745], ["N", 1.0, 0.3333, 0.4745], ["Ga", 0.1667, 0.6667, 0.4328], ["Ga", 0.3333, 1.0, 0.4328], ["Ga", 0.1667, 0.1667, 0.4328], ["Ga", 0.3333, 0.5, 0.4328], ["Ga", 0.5, 0.8333, 0.4328], ["Ga", 0.5, 0.3333, 0.4328], ["Ga", 0.6667, 0.6667, 0.4328], ["Ga", 0.8333, 1.0, 0.4328], ["Ga", 0.6667, 0.1667, 0.4328], ["Ga", 0.8333, 0.5, 0.4328], ["Ga", 0.0, 0.8333, 0.4328], ["Ga", 1.0, 0.3333, 0.4328], ["N", 0.0, 0.5, 0.4191], ["N", 0.1667, 0.8333, 0.4191], ["N", 0.0, 0.0, 0.4191], ["N", 0.1667, 0.3333, 0.4191], ["N", 0.3333, 0.6667, 0.4191], ["N", 0.3333, 0.1667, 0.4191], ["N", 0.5, 0.5, 0.4191], ["N", 0.6667, 0.8333, 0.4191], ["N", 0.5, 0.0, 0.4191], ["N", 0.6667, 0.3333, 0.4191], ["N", 0.8333, 0.6667, 0.4191], ["N", 0.8333, 0.1667, 0.4191], ["Ga", 0.0, 0.5, 0.3773], ["Ga", 0.1667, 0.8333, 0.3773], ["Ga", 0.0, 0.0, 0.3773], ["Ga", 0.1667, 0.3333, 0.3773], ["Ga", 0.3333, 0.6667, 0.3773], ["Ga", 0.3333, 0.1667, 0.3773], ["Ga", 0.5, 0.5, 0.3773], ["Ga", 0.6667, 0.8333, 0.3773], ["Ga", 0.5, 0.0, 0.3773], ["Ga", 0.6667, 0.3333, 0.3773], ["Ga", 0.8333, 0.6667, 0.3773], ["Ga", 0.8333, 0.1667, 0.3773], ["N", 0.1667, 0.6667, 0.3636], ["N", 0.3333, 1.0, 0.3636], ["N", 0.1667, 0.1667, 0.3636], ["N", 0.3333, 0.5, 0.3636], ["N", 0.5, 0.8333, 0.3636], ["N", 0.5, 0.3333, 0.3636], ["N", 0.6667, 0.6667, 0.3636], ["N", 0.8333, 1.0, 0.3636], ["N", 0.6667, 0.1667, 0.3636], ["N", 0.8333, 0.5, 0.3636], ["N", 0.0, 0.8333, 0.3636], ["N", 1.0, 0.3333, 0.3636], ["H", 0.3333, 1.0, 0.3418], ["H", 0.1667, 0.1667, 0.3418], ["H", 0.3333, 0.5, 0.3418], ["H", 0.5, 0.8333, 0.3418], ["H", 0.6667, 0.6667, 0.3418], ["H", 0.6667, 0.1667, 0.3418], ["H", 0.8333, 0.5, 0.3418], ["H", 0.0, 0.8333, 0.3418], ["H", 1.0, 0.3333, 0.3418], ["Ga", 0.9963, 0.4895, 0.0002], ["Ga", 0.1652, 0.8273, 1.0], ["Ga", 0.996, 0.9913, 0.9982], ["Ga", 0.1626, 0.3259, 0.0001], ["Ga", 0.3341, 0.662, 0.0072], ["Ga", 0.3299, 0.1614, 0.9997], ["Ga", 0.5027, 0.4938, 0.9999], ["Ga", 0.6662, 0.8272, 0.999], ["Ga", 0.4969, 0.9954, 0.9994], ["Ga", 0.6657, 0.3247, 0.0002], ["Ga", 0.8335, 0.6585, 0.9989], ["Ga", 0.8266, 0.1535, 0.9997], ["N", 0.1648, 0.6595, 0.0136], ["N", 0.3296, 0.9945, 0.0134], ["N", 0.1615, 0.1587, 0.0136], ["N", 0.3352, 0.4948, 0.0139], ["N", 0.5008, 0.8288, 0.0143], ["N", 0.4984, 0.3261, 0.0137], ["N", 0.6675, 0.661, 0.0129], ["N", 0.8317, 0.991, 0.0137], ["N", 0.663, 0.1591, 0.0143], ["N", 0.8324, 0.4939, 0.014], ["N", 0.9976, 0.8253, 0.0134], ["N", 0.9954, 0.3239, 0.0135], ["Ga", 0.1648, 0.6661, 0.0561], ["Ga", 0.3332, 0.9997, 0.055], ["Ga", 0.1655, 0.1648, 0.055], ["Ga", 0.3338, 0.4976, 0.0562], ["Ga", 0.5023, 0.8349, 0.0561], ["Ga", 0.5, 0.3319, 0.0552], ["Ga", 0.6673, 0.6663, 0.0548], ["Ga", 0.8339, 0.9992, 0.055], ["Ga", 0.6666, 0.1661, 0.0554], ["Ga", 0.8328, 0.4995, 0.0553], ["Ga", 0.9992, 0.8326, 0.0549], ["Ga", 0.999, 0.3316, 0.0551], ["N", 0.0, 0.5, 0.0691], ["N", 0.1667, 0.8333, 0.0691], ["N", 0.0, 0.0, 0.0691], ["N", 0.1667, 0.3333, 0.0691], ["N", 0.3333, 0.6667, 0.0691], ["N", 0.3333, 0.1667, 0.0691], ["N", 0.5, 0.5, 0.0691], ["N", 0.6667, 0.8333, 0.0691], ["N", 0.5, 0.0, 0.0691], ["N", 0.6667, 0.3333, 0.0691], ["N", 0.8333, 0.6667, 0.0691], ["N", 0.8333, 0.1667, 0.0691], ["Ga", 0.0, 0.5, 0.1109], ["Ga", 0.1667, 0.8333, 0.1109], ["Ga", 0.0, 0.0, 0.1109], ["Ga", 0.1667, 0.3333, 0.1109], ["Ga", 0.3333, 0.6667, 0.1109], ["Ga", 0.3333, 0.1667, 0.1109], ["Ga", 0.5, 0.5, 0.1109], ["Ga", 0.6667, 0.8333, 0.1109], ["Ga", 0.5, 0.0, 0.1109], ["Ga", 0.6667, 0.3333, 0.1109], ["Ga", 0.8333, 0.6667, 0.1109], ["Ga", 0.8333, 0.1667, 0.1109], ["N", 0.1667, 0.6667, 0.1246], ["N", 0.3333, 1.0, 0.1246], ["N", 0.1667, 0.1667, 0.1246], ["N", 0.3333, 0.5, 0.1246], ["N", 0.5, 0.8333, 0.1246], ["N", 0.5, 0.3333, 0.1246], ["N", 0.6667, 0.6667, 0.1246], ["N", 0.8333, 1.0, 0.1246], ["N", 0.6667, 0.1667, 0.1246], ["N", 0.8333, 0.5, 0.1246], ["N", 0.0, 0.8333, 0.1246], ["N", 1.0, 0.3333, 0.1246], ["Ga", 0.1667, 0.6667, 0.1664], ["Ga", 0.3333, 1.0, 0.1664], ["Ga", 0.1667, 0.1667, 0.1664], ["Ga", 0.3333, 0.5, 0.1664], ["Ga", 0.5, 0.8333, 0.1664], ["Ga", 0.5, 0.3333, 0.1664], ["Ga", 0.6667, 0.6667, 0.1664], ["Ga", 0.8333, 1.0, 0.1664], ["Ga", 0.6667, 0.1667, 0.1664], ["Ga", 0.8333, 0.5, 0.1664], ["Ga", 0.0, 0.8333, 0.1664], ["Ga", 1.0, 0.3333, 0.1664], ["N", 0.0, 0.5, 0.18], ["N", 0.1667, 0.8333, 0.18], ["N", 0.0, 0.0, 0.18], ["N", 0.1667, 0.3333, 0.18], ["N", 0.3333, 0.6667, 0.18], ["N", 0.3333, 0.1667, 0.18], ["N", 0.5, 0.5, 0.18], ["N", 0.6667, 0.8333, 0.18], ["N", 0.5, 0.0, 0.18], ["N", 0.6667, 0.3333, 0.18], ["N", 0.8333, 0.6667, 0.18], ["N", 0.8333, 0.1667, 0.18], ["Ga", 0.0, 0.5, 0.2218], ["Ga", 0.1667, 0.8333, 0.2218], ["Ga", 0.0, 0.0, 0.2218], ["Ga", 0.1667, 0.3333, 0.2218], ["Ga", 0.3333, 0.6667, 0.2218], ["Ga", 0.3333, 0.1667, 0.2218], ["Ga", 0.5, 0.5, 0.2218], ["Ga", 0.6667, 0.8333, 0.2218], ["Ga", 0.5, 0.0, 0.2218], ["Ga", 0.6667, 0.3333, 0.2218], ["Ga", 0.8333, 0.6667, 0.2218], ["Ga", 0.8333, 0.1667, 0.2218], ["N", 0.1667, 0.6667, 0.2355], ["N", 0.3333, 1.0, 0.2355], ["N", 0.1667, 0.1667, 0.2355], ["N", 0.3333, 0.5, 0.2355], ["N", 0.5, 0.8333, 0.2355], ["N", 0.5, 0.3333, 0.2355], ["N", 0.6667, 0.6667, 0.2355], ["N", 0.8333, 1.0, 0.2355], ["N", 0.6667, 0.1667, 0.2355], ["N", 0.8333, 0.5, 0.2355], ["N", 0.0, 0.8333, 0.2355], ["N", 1.0, 0.3333, 0.2355], ["H", 0.3333, 1.0, 0.2573], ["H", 0.1667, 0.1667, 0.2573], ["H", 0.3333, 0.5, 0.2573], ["H", 0.5, 0.8333, 0.2573], ["H", 0.6667, 0.6667, 0.2573], ["H", 0.6667, 0.1667, 0.2573], ["H", 0.8333, 0.5, 0.2573], ["H", 0.0, 0.8333, 0.2573], ["H", 1.0, 0.3333, 0.2573], ["O", 0.6485, 0.6491, 0.802], ["Hf", 0.6101, 0.9512, 0.9347], ["O", 0.5272, 0.8028, 0.7979], ["O", 0.8971, 0.3057, 0.7655], ["O", 0.321, 0.1783, 0.6366], ["O", 0.9924, 0.64, 0.8513], ["O", 0.6909, 0.9799, 0.848], ["O", 0.7787, 0.9502, 0.9077], ["O", 0.8396, 0.4717, 0.9134], ["O", 0.1564, 0.008, 0.8492], ["O", 0.1311, 0.6696, 0.6841], ["O", 0.1596, 0.4619, 0.8602], ["In", 0.31, 0.4534, 0.8303], ["Hf", 0.0167, 0.6457, 0.9354], ["In", 0.0123, 0.8291, 0.8705], ["O", 0.9874, 0.9624, 0.9592], ["O", 0.1671, 0.2682, 0.8117], ["O", 0.3083, 0.4697, 0.9076], ["Hf", 0.3204, 0.6517, 0.8882], ["Hf", 0.9669, 0.5172, 0.7657], ["O", 0.0833, 0.4969, 0.8029], ["Hf", 0.2452, 0.6753, 0.7218], ["O", 0.5174, 0.2433, 0.7481], ["In", 0.1896, 0.3005, 0.7027], ["O", 0.4844, 0.9655, 0.9619], ["O", 0.9785, 0.7938, 0.913], ["Hf", 0.1368, 0.8558, 0.767], ["In", 0.0248, 0.0559, 0.8234], ["Hf", 0.7022, 0.21, 0.6664], ["O", 0.7266, 0.0684, 0.6909], ["In", 0.6837, 0.6743, 0.6603], ["O", 0.2407, 0.5075, 0.6982], ["Hf", 0.4691, 0.9244, 0.779], ["O", 0.0209, 0.9307, 0.7866], ["O", 0.3237, 0.3212, 0.8619], ["O", 0.7773, 0.9089, 0.7431], ["O", 0.7265, 0.5408, 0.6874], ["O", 0.4661, 0.8018, 0.9095], ["O", 0.5777, 0.1179, 0.7992], ["In", 0.3568, 0.0981, 0.7222], ["O", 0.8546, 0.8079, 0.8412], ["O", 0.1754, 0.8618, 0.6376], ["O", 0.3799, 0.3019, 0.7006], ["O", 0.6822, 0.1268, 0.9098], ["Hf", 0.6123, 0.4205, 0.7217], ["O", 0.6794, 0.6214, 0.9082], ["O", 0.5067, 0.0175, 0.6411], ["O", 0.515, 0.5064, 0.6402], ["O", 0.2805, 0.988, 0.6853], ["O", 0.7567, 0.3982, 0.7981], ["Hf", 0.5137, 0.6369, 0.7713], ["Hf", 0.6899, 0.2422, 0.7652], ["O", 0.9913, 0.4871, 0.9609], ["Hf", 0.0939, 0.3337, 0.7788], ["O", 0.1673, 0.3435, 0.6409], ["O", 0.4909, 0.335, 0.9092], ["Hf", 0.799, 0.0955, 0.8795], ["Hf", 0.1375, 0.2973, 0.8855], ["O", 0.3134, 0.1662, 0.9605], ["O", 0.0073, 0.5219, 0.6358], ["O", 0.5686, 0.238, 0.692], ["In", 0.178, 0.5184, 0.6568], ["In", 0.5387, 0.4889, 0.8767], ["O", 0.8192, 0.1512, 0.6386], ["Hf", 0.6548, 0.27, 0.834], ["O", 0.5106, 0.4713, 0.9604], ["Hf", 0.3277, 0.3394, 0.9385], ["O", 0.9701, 0.2973, 0.9033], ["Hf", 0.1524, 0.6746, 0.8239], ["Hf", 0.3377, 0.867, 0.6615], ["O", 0.3287, 0.912, 0.7464], ["Hf", 0.8417, 0.0086, 0.6633], ["In", 0.1655, 0.9883, 0.9375], ["O", 0.0715, 0.6937, 0.7397], ["O", 0.1916, 0.3501, 0.9623], ["In", 0.4857, 0.3218, 0.6599], ["O", 0.1451, 0.0034, 0.7391], ["O", 0.3012, 0.735, 0.8516], ["O", 0.6596, 0.3259, 0.6373], ["O", 0.1414, 0.5145, 0.7497], ["O", 0.4519, 0.7512, 0.7452], ["O", 0.9444, 0.1184, 0.7876], ["O", 0.1466, 0.8057, 0.9606], ["Hf", 0.6625, 0.4648, 0.9343], ["O", 0.197, 0.1812, 0.9096], ["O", 0.4805, 0.1621, 0.8545], ["In", 0.8327, 0.2926, 0.9378], ["O", 0.6804, 0.3288, 0.961], ["O", 0.9908, 0.1344, 0.8625], ["O", 0.6586, 0.8215, 0.9599], ["O", 0.328, 0.7031, 0.6373], ["O", 0.8274, 0.6382, 0.9585], ["O", 0.4213, 0.8243, 0.6959], ["In", 0.8097, 0.8122, 0.9331], ["In", 0.1515, 0.0273, 0.6597], ["O", 0.7242, 0.8335, 0.6893], ["O", 0.6175, 0.0428, 0.748], ["O", 0.2675, 0.8418, 0.7978], ["O", 0.7973, 0.1234, 0.9615], ["O", 0.037, 0.1025, 0.6864], ["O", 0.8096, 0.2816, 0.8566], ["O", 0.256, 0.9714, 0.9008], ["O", 0.3329, 0.4962, 0.7863], ["O", 0.1322, 0.6221, 0.9047], ["O", 0.1084, 0.2359, 0.7433], ["Hf", 0.3192, 0.1336, 0.8761], ["O", 0.4736, 0.6171, 0.8558], ["In", 0.9629, 0.4617, 0.8775], ["In", 0.6453, 0.7917, 0.8338], ["Hf", 0.6255, 0.901, 0.7184], ["O", 0.5638, 0.5482, 0.7403], ["O", 0.8635, 0.3804, 0.6815], ["O", 0.7818, 0.4408, 0.7421], ["In", 0.804, 0.6123, 0.8183], ["Hf", 0.9235, 0.5697, 0.6687], ["O", 0.9808, 0.9911, 0.6358], ["Hf", 0.9757, 0.0265, 0.7543], ["O", 0.9908, 0.6756, 0.7933], ["O", 0.8516, 0.6638, 0.6394], ["O", 0.6982, 0.847, 0.6367], ["O", 0.6643, 0.4544, 0.8471]]}, "structure_after_r2scan": {"lattice_angstrom": [[9.567, 5.524, 0.0], [-9.567, 5.524, 0.0], [0.0, 0.0, 46.83]], "sites_fractional": [["Ga", 0.9998, 0.5039, 0.5964], ["Ga", 0.1664, 0.8374, 0.5987], ["Ga", 0.9966, 0.0005, 0.5971], ["Ga", 0.167, 0.3348, 0.6016], ["Ga", 0.3358, 0.6758, 0.5984], ["Ga", 0.3316, 0.169, 0.598], ["Ga", 0.5011, 0.5045, 0.6], ["Ga", 0.6704, 0.839, 0.5981], ["Ga", 0.5038, 0.0076, 0.6007], ["Ga", 0.667, 0.3371, 0.5982], ["Ga", 0.8378, 0.6701, 0.5996], ["Ga", 0.8344, 0.17, 0.5989], ["N", 0.1678, 0.6719, 0.5845], ["N", 0.3365, 0.004, 0.5855], ["N", 0.1649, 0.1696, 0.5854], ["N", 0.3344, 0.5051, 0.5868], ["N", 0.5036, 0.8409, 0.5858], ["N", 0.4994, 0.3374, 0.5856], ["N", 0.6691, 0.6692, 0.586], ["N", 0.8338, 0.0055, 0.5841], ["N", 0.668, 0.1704, 0.5855], ["N", 0.8323, 0.5028, 0.5847], ["N", 0.0003, 0.8354, 0.5847], ["N", 0.0014, 0.3357, 0.5857], ["Ga", 0.1672, 0.6679, 0.5433], ["Ga", 0.3342, 0.0004, 0.5439], ["Ga", 0.1664, 0.1676, 0.5438], ["Ga", 0.3332, 0.5003, 0.5445], ["Ga", 0.5006, 0.8349, 0.544], ["Ga", 0.4999, 0.3341, 0.5438], ["Ga", 0.6671, 0.6666, 0.5441], ["Ga", 0.8334, 0.0009, 0.5431], ["Ga", 0.6666, 0.1665, 0.5439], ["Ga", 0.8329, 0.5006, 0.5433], ["Ga", 1.0, 0.8331, 0.5434], ["Ga", 0.0005, 0.3329, 0.544], ["N", 0.0, 0.5, 0.53], ["N", 0.1667, 0.8333, 0.53], ["N", 0.0, 0.0, 0.53], ["N", 0.1667, 0.3333, 0.53], ["N", 0.3333, 0.6667, 0.53], ["N", 0.3333, 0.1667, 0.53], ["N", 0.5, 0.5, 0.53], ["N", 0.6667, 0.8333, 0.53], ["N", 0.5, 0.0, 0.53], ["N", 0.6667, 0.3333, 0.53], ["N", 0.8333, 0.6667, 0.53], ["N", 0.8333, 0.1667, 0.53], ["Ga", 0.0, 0.5, 0.4882], ["Ga", 0.1667, 0.8333, 0.4882], ["Ga", 0.0, 0.0, 0.4882], ["Ga", 0.1667, 0.3333, 0.4882], ["Ga", 0.3333, 0.6667, 0.4882], ["Ga", 0.3333, 0.1667, 0.4882], ["Ga", 0.5, 0.5, 0.4882], ["Ga", 0.6667, 0.8333, 0.4882], ["Ga", 0.5, 0.0, 0.4882], ["Ga", 0.6667, 0.3333, 0.4882], ["Ga", 0.8333, 0.6667, 0.4882], ["Ga", 0.8333, 0.1667, 0.4882], ["N", 0.1667, 0.6667, 0.4745], ["N", 0.3333, 1.0, 0.4745], ["N", 0.1667, 0.1667, 0.4745], ["N", 0.3333, 0.5, 0.4745], ["N", 0.5, 0.8333, 0.4745], ["N", 0.5, 0.3333, 0.4745], ["N", 0.6667, 0.6667, 0.4745], ["N", 0.8333, 1.0, 0.4745], ["N", 0.6667, 0.1667, 0.4745], ["N", 0.8333, 0.5, 0.4745], ["N", 0.0, 0.8333, 0.4745], ["N", 1.0, 0.3333, 0.4745], ["Ga", 0.1667, 0.6667, 0.4328], ["Ga", 0.3333, 1.0, 0.4328], ["Ga", 0.1667, 0.1667, 0.4328], ["Ga", 0.3333, 0.5, 0.4328], ["Ga", 0.5, 0.8333, 0.4328], ["Ga", 0.5, 0.3333, 0.4328], ["Ga", 0.6667, 0.6667, 0.4328], ["Ga", 0.8333, 1.0, 0.4328], ["Ga", 0.6667, 0.1667, 0.4328], ["Ga", 0.8333, 0.5, 0.4328], ["Ga", 0.0, 0.8333, 0.4328], ["Ga", 1.0, 0.3333, 0.4328], ["N", 0.0, 0.5, 0.4191], ["N", 0.1667, 0.8333, 0.4191], ["N", 0.0, 0.0, 0.4191], ["N", 0.1667, 0.3333, 0.4191], ["N", 0.3333, 0.6667, 0.4191], ["N", 0.3333, 0.1667, 0.4191], ["N", 0.5, 0.5, 0.4191], ["N", 0.6667, 0.8333, 0.4191], ["N", 0.5, 0.0, 0.4191], ["N", 0.6667, 0.3333, 0.4191], ["N", 0.8333, 0.6667, 0.4191], ["N", 0.8333, 0.1667, 0.4191], ["Ga", 0.0, 0.5, 0.3773], ["Ga", 0.1667, 0.8333, 0.3773], ["Ga", 0.0, 0.0, 0.3773], ["Ga", 0.1667, 0.3333, 0.3773], ["Ga", 0.3333, 0.6667, 0.3773], ["Ga", 0.3333, 0.1667, 0.3773], ["Ga", 0.5, 0.5, 0.3773], ["Ga", 0.6667, 0.8333, 0.3773], ["Ga", 0.5, 0.0, 0.3773], ["Ga", 0.6667, 0.3333, 0.3773], ["Ga", 0.8333, 0.6667, 0.3773], ["Ga", 0.8333, 0.1667, 0.3773], ["N", 0.1667, 0.6667, 0.3636], ["N", 0.3333, 1.0, 0.3636], ["N", 0.1667, 0.1667, 0.3636], ["N", 0.3333, 0.5, 0.3636], ["N", 0.5, 0.8333, 0.3636], ["N", 0.5, 0.3333, 0.3636], ["N", 0.6667, 0.6667, 0.3636], ["N", 0.8333, 1.0, 0.3636], ["N", 0.6667, 0.1667, 0.3636], ["N", 0.8333, 0.5, 0.3636], ["N", 0.0, 0.8333, 0.3636], ["N", 1.0, 0.3333, 0.3636], ["H", 0.3333, 1.0, 0.3418], ["H", 0.1667, 0.1667, 0.3418], ["H", 0.3333, 0.5, 0.3418], ["H", 0.5, 0.8333, 0.3418], ["H", 0.6667, 0.6667, 0.3418], ["H", 0.6667, 0.1667, 0.3418], ["H", 0.8333, 0.5, 0.3418], ["H", 0.0, 0.8333, 0.3418], ["H", 1.0, 0.3333, 0.3418], ["Ga", 0.9975, 0.4931, 0.0003], ["Ga", 0.1663, 0.8303, 0.0002], ["Ga", 0.9974, 0.9947, 0.9985], ["Ga", 0.1637, 0.3291, 0.0003], ["Ga", 0.335, 0.6643, 0.0068], ["Ga", 0.3315, 0.1656, 0.0], ["Ga", 0.5039, 0.4969, 0.0002], ["Ga", 0.6671, 0.8303, 0.9991], ["Ga", 0.4981, 0.9981, 0.9997], ["Ga", 0.6668, 0.3279, 0.0002], ["Ga", 0.8346, 0.6619, 0.999], ["Ga", 0.8279, 0.1567, 0.9998], ["N", 0.166, 0.6623, 0.0137], ["N", 0.3308, 0.9978, 0.0134], ["N", 0.1627, 0.1621, 0.0137], ["N", 0.3365, 0.4975, 0.014], ["N", 0.5017, 0.8312, 0.0143], ["N", 0.5003, 0.3296, 0.0139], ["N", 0.6687, 0.6642, 0.0129], ["N", 0.8327, 0.9939, 0.0138], ["N", 0.6643, 0.1623, 0.0143], ["N", 0.8333, 0.497, 0.0139], ["N", 0.9988, 0.8283, 0.0135], ["N", 0.9965, 0.3273, 0.0135], ["Ga", 0.1649, 0.6663, 0.056], ["Ga", 0.3333, 0.0002, 0.0551], ["Ga", 0.1655, 0.1652, 0.0551], ["Ga", 0.334, 0.4981, 0.0561], ["Ga", 0.5024, 0.8352, 0.056], ["Ga", 0.5002, 0.3324, 0.0553], ["Ga", 0.6676, 0.6668, 0.0548], ["Ga", 0.834, 0.9995, 0.0551], ["Ga", 0.6667, 0.1666, 0.0554], ["Ga", 0.8328, 0.4999, 0.0552], ["Ga", 0.9991, 0.8329, 0.0549], ["Ga", 0.999, 0.332, 0.0551], ["N", 0.0, 0.5, 0.0691], ["N", 0.1667, 0.8333, 0.0691], ["N", 0.0, 0.0, 0.0691], ["N", 0.1667, 0.3333, 0.0691], ["N", 0.3333, 0.6667, 0.0691], ["N", 0.3333, 0.1667, 0.0691], ["N", 0.5, 0.5, 0.0691], ["N", 0.6667, 0.8333, 0.0691], ["N", 0.5, 0.0, 0.0691], ["N", 0.6667, 0.3333, 0.0691], ["N", 0.8333, 0.6667, 0.0691], ["N", 0.8333, 0.1667, 0.0691], ["Ga", 0.0, 0.5, 0.1109], ["Ga", 0.1667, 0.8333, 0.1109], ["Ga", 0.0, 0.0, 0.1109], ["Ga", 0.1667, 0.3333, 0.1109], ["Ga", 0.3333, 0.6667, 0.1109], ["Ga", 0.3333, 0.1667, 0.1109], ["Ga", 0.5, 0.5, 0.1109], ["Ga", 0.6667, 0.8333, 0.1109], ["Ga", 0.5, 0.0, 0.1109], ["Ga", 0.6667, 0.3333, 0.1109], ["Ga", 0.8333, 0.6667, 0.1109], ["Ga", 0.8333, 0.1667, 0.1109], ["N", 0.1667, 0.6667, 0.1246], ["N", 0.3333, 1.0, 0.1246], ["N", 0.1667, 0.1667, 0.1246], ["N", 0.3333, 0.5, 0.1246], ["N", 0.5, 0.8333, 0.1246], ["N", 0.5, 0.3333, 0.1246], ["N", 0.6667, 0.6667, 0.1246], ["N", 0.8333, 1.0, 0.1246], ["N", 0.6667, 0.1667, 0.1246], ["N", 0.8333, 0.5, 0.1246], ["N", 0.0, 0.8333, 0.1246], ["N", 1.0, 0.3333, 0.1246], ["Ga", 0.1667, 0.6667, 0.1664], ["Ga", 0.3333, 1.0, 0.1664], ["Ga", 0.1667, 0.1667, 0.1664], ["Ga", 0.3333, 0.5, 0.1664], ["Ga", 0.5, 0.8333, 0.1664], ["Ga", 0.5, 0.3333, 0.1664], ["Ga", 0.6667, 0.6667, 0.1664], ["Ga", 0.8333, 1.0, 0.1664], ["Ga", 0.6667, 0.1667, 0.1664], ["Ga", 0.8333, 0.5, 0.1664], ["Ga", 0.0, 0.8333, 0.1664], ["Ga", 1.0, 0.3333, 0.1664], ["N", 0.0, 0.5, 0.18], ["N", 0.1667, 0.8333, 0.18], ["N", 0.0, 0.0, 0.18], ["N", 0.1667, 0.3333, 0.18], ["N", 0.3333, 0.6667, 0.18], ["N", 0.3333, 0.1667, 0.18], ["N", 0.5, 0.5, 0.18], ["N", 0.6667, 0.8333, 0.18], ["N", 0.5, 0.0, 0.18], ["N", 0.6667, 0.3333, 0.18], ["N", 0.8333, 0.6667, 0.18], ["N", 0.8333, 0.1667, 0.18], ["Ga", 0.0, 0.5, 0.2218], ["Ga", 0.1667, 0.8333, 0.2218], ["Ga", 0.0, 0.0, 0.2218], ["Ga", 0.1667, 0.3333, 0.2218], ["Ga", 0.3333, 0.6667, 0.2218], ["Ga", 0.3333, 0.1667, 0.2218], ["Ga", 0.5, 0.5, 0.2218], ["Ga", 0.6667, 0.8333, 0.2218], ["Ga", 0.5, 0.0, 0.2218], ["Ga", 0.6667, 0.3333, 0.2218], ["Ga", 0.8333, 0.6667, 0.2218], ["Ga", 0.8333, 0.1667, 0.2218], ["N", 0.1667, 0.6667, 0.2355], ["N", 0.3333, 1.0, 0.2355], ["N", 0.1667, 0.1667, 0.2355], ["N", 0.3333, 0.5, 0.2355], ["N", 0.5, 0.8333, 0.2355], ["N", 0.5, 0.3333, 0.2355], ["N", 0.6667, 0.6667, 0.2355], ["N", 0.8333, 1.0, 0.2355], ["N", 0.6667, 0.1667, 0.2355], ["N", 0.8333, 0.5, 0.2355], ["N", 0.0, 0.8333, 0.2355], ["N", 1.0, 0.3333, 0.2355], ["H", 0.3333, 1.0, 0.2573], ["H", 0.1667, 0.1667, 0.2573], ["H", 0.3333, 0.5, 0.2573], ["H", 0.5, 0.8333, 0.2573], ["H", 0.6667, 0.6667, 0.2573], ["H", 0.6667, 0.1667, 0.2573], ["H", 0.8333, 0.5, 0.2573], ["H", 0.0, 0.8333, 0.2573], ["H", 1.0, 0.3333, 0.2573], ["O", 0.6449, 0.6535, 0.8024], ["Hf", 0.6133, 0.9584, 0.9348], ["O", 0.5347, 0.8165, 0.7979], ["O", 0.8975, 0.3166, 0.7658], ["O", 0.3199, 0.1788, 0.6371], ["O", 0.9927, 0.6484, 0.8512], ["O", 0.6863, 0.9861, 0.849], ["O", 0.7838, 0.9596, 0.9078], ["O", 0.8427, 0.4808, 0.9134], ["O", 0.1564, 0.0149, 0.8517], ["O", 0.1262, 0.6669, 0.6841], ["O", 0.161, 0.4692, 0.8602], ["In", 0.3121, 0.4618, 0.8304], ["Hf", 0.0205, 0.6539, 0.9354], ["In", 0.0023, 0.8321, 0.8701], ["O", 0.9923, 0.9699, 0.9595], ["O", 0.1718, 0.2775, 0.8111], ["O", 0.3103, 0.478, 0.9079], ["Hf", 0.3242, 0.6602, 0.8882], ["Hf", 0.9714, 0.5294, 0.7654], ["O", 0.0854, 0.5082, 0.8025], ["Hf", 0.2442, 0.6692, 0.721], ["O", 0.523, 0.2609, 0.7483], ["In", 0.1834, 0.2991, 0.7024], ["O", 0.4881, 0.9719, 0.9621], ["O", 0.9885, 0.8066, 0.9129], ["Hf", 0.1444, 0.8712, 0.767], ["In", 0.0327, 0.069, 0.8238], ["Hf", 0.7003, 0.2127, 0.6669], ["O", 0.7241, 0.0716, 0.6912], ["In", 0.682, 0.6777, 0.6605], ["O", 0.2414, 0.5077, 0.6974], ["Hf", 0.4738, 0.9397, 0.7801], ["O", 0.0312, 0.9473, 0.7874], ["O", 0.3262, 0.3298, 0.8622], ["O", 0.773, 0.9117, 0.7442], ["O", 0.7255, 0.5444, 0.6871], ["O", 0.4691, 0.8069, 0.9101], ["O", 0.5827, 0.1319, 0.7995], ["In", 0.3596, 0.1127, 0.7218], ["O", 0.8514, 0.8142, 0.8409], ["O", 0.1728, 0.8605, 0.6378], ["O", 0.3775, 0.3078, 0.7012], ["O", 0.6849, 0.1346, 0.91], ["Hf", 0.6155, 0.4345, 0.7225], ["O", 0.6852, 0.631, 0.9082], ["O", 0.5051, 0.0192, 0.6413], ["O", 0.5149, 0.5079, 0.6402], ["O", 0.2813, 0.9912, 0.6857], ["O", 0.7587, 0.4109, 0.7984], ["Hf", 0.514, 0.6486, 0.7718], ["Hf", 0.6919, 0.2543, 0.7653], ["O", 0.9937, 0.4952, 0.961], ["Hf", 0.0927, 0.341, 0.7787], ["O", 0.1658, 0.3443, 0.6406], ["O", 0.4929, 0.3439, 0.9093], ["Hf", 0.8004, 0.1041, 0.8794], ["Hf", 0.1393, 0.3048, 0.8856], ["O", 0.3171, 0.1768, 0.9611], ["O", 0.0025, 0.5198, 0.6354], ["O", 0.5674, 0.2428, 0.6924], ["In", 0.1745, 0.5187, 0.6563], ["In", 0.5408, 0.4986, 0.8769], ["O", 0.8158, 0.1529, 0.6388], ["Hf", 0.6573, 0.2817, 0.8342], ["O", 0.5133, 0.4785, 0.9606], ["Hf", 0.3296, 0.3485, 0.9388], ["O", 0.9732, 0.3063, 0.9035], ["Hf", 0.1541, 0.6842, 0.8241], ["Hf", 0.3371, 0.8695, 0.6617], ["O", 0.3421, 0.9537, 0.7499], ["Hf", 0.8375, 0.0099, 0.6635], ["In", 0.1719, 0.9971, 0.9381], ["O", 0.0907, 0.7075, 0.7404], ["O", 0.1937, 0.3589, 0.9626], ["In", 0.4849, 0.3248, 0.6604], ["O", 0.1364, 0.0055, 0.7377], ["O", 0.3023, 0.7421, 0.8516], ["O", 0.6611, 0.3299, 0.6376], ["O", 0.1387, 0.5124, 0.7488], ["O", 0.4458, 0.7604, 0.746], ["O", 0.9438, 0.1268, 0.7881], ["O", 0.1498, 0.8113, 0.961], ["Hf", 0.6651, 0.4726, 0.9343], ["O", 0.1981, 0.1898, 0.9101], ["O", 0.4831, 0.1714, 0.8542], ["In", 0.8363, 0.3006, 0.9379], ["O", 0.6833, 0.337, 0.961], ["O", 0.9919, 0.144, 0.8623], ["O", 0.6624, 0.8288, 0.96], ["O", 0.326, 0.7045, 0.6374], ["O", 0.8305, 0.6467, 0.9584], ["O", 0.4185, 0.8271, 0.6964], ["In", 0.8157, 0.8221, 0.9332], ["In", 0.1487, 0.0257, 0.66], ["O", 0.7197, 0.8367, 0.6898], ["O", 0.6212, 0.0541, 0.7484], ["O", 0.2709, 0.8488, 0.7982], ["O", 0.8011, 0.131, 0.9616], ["O", 0.0317, 0.1035, 0.6861], ["O", 0.8113, 0.2905, 0.8567], ["O", 0.2827, 0.9948, 0.9038], ["O", 0.3336, 0.5079, 0.7864], ["O", 0.1355, 0.6304, 0.9048], ["O", 0.1043, 0.2399, 0.7433], ["Hf", 0.3262, 0.1436, 0.8774], ["O", 0.4739, 0.6262, 0.8565], ["In", 0.9659, 0.4706, 0.8775], ["In", 0.6451, 0.8002, 0.834], ["Hf", 0.6238, 0.9079, 0.7192], ["O", 0.5668, 0.5634, 0.7401], ["O", 0.8627, 0.3819, 0.682], ["O", 0.7874, 0.4575, 0.7423], ["In", 0.8034, 0.6194, 0.8175], ["Hf", 0.9206, 0.5695, 0.6681], ["O", 0.9771, 0.9897, 0.6362], ["Hf", 0.9736, 0.0323, 0.7548], ["O", 0.9924, 0.6879, 0.7927], ["O", 0.849, 0.6657, 0.6393], ["O", 0.6949, 0.8482, 0.6367], ["O", 0.6666, 0.4648, 0.8475]]}, "definitions": "The barrier for holes is the channel's valence edge less the insulator's, and that for electrons is the insulator's conduction edge less the channel's. By our own rule, the glass's valence edge passes over one filled level for every 20 anions, which in oxides usually puts it 0.2 to 0.7 eV under the highest, and with nitrogen can put it further. Its conduction edge passes over up to as many empty levels that are spread over fewer than ten atoms.", "run_times": ["r²SCAN and HSE06 on the channel's crystal (4 atoms): 11 s on 16 vCPUs (Intel Xeon).", "melt, quench and vibrations of the glass with PET-MAD, 6 runs (112 atoms): 2,584 to 2,791 s each on 4 vCPUs (AMD EPYC).", "r²SCAN relaxation of the glass in the DFT code, 6 runs (112 atoms): 167 to 700 s each on 16 vCPUs (AMD EPYC, Intel Xeon).", "levels of the glass in the DFT code, once with HSE06 and twice with dielectric-dependent PBE0, 6 runs (112 atoms): 450 to 1,529 s each on 16 vCPUs (AMD EPYC, Intel Xeon).", "melt and quench of the insulator on the channel with PET-MAD, 10 runs (289 atoms): 1,166 to 2,206 s each on 16 vCPUs (AMD EPYC).", "r²SCAN relaxation of the stack in the DFT code, 10 runs (379 atoms): 403 to 1,829 s each on 16 vCPUs (AMD EPYC, Intel Xeon)."]}